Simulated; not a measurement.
{"formula": "MnIr4", "space_group": "I4/m", "property": "electric field gradients and quadrupole couplings", "method": {"name": "r²SCAN", "program": "dft", "known_error": "These runs use the DFT code's usual PAW data, as the ground state did."}, "notes": ["The gradients are for atoms at rest. Vzz is the tensor's principal value of largest size. A coupling is the size of eQVzz/h, for the isotope's tabulated quadrupole moment Q (Stone, IAEA, INDC(NDS)-0833, 2021).", "Spin–orbit coupling is left out, which can move the gradients at and beside Ir. In our tests it moved some heavy elements' by next to nothing, and Bi's in Bi₂Se₃ by over half.", "The gradients are those of the magnetic state, whose order, uneven filling of the orbitals or slight distortion can give a site a gradient or an asymmetry that the structure's symmetry forbids. Where it makes a site's atoms differ, the largest is given. An NQR line leaves out the hyperfine field of that order, which would split it.", "The remaining notes are on the crystal's structure and ground state.", "A non-collinear magnetic order, of which none was calculated, may be lower.", "r²SCAN can give a metal moments that are too large, or that the real one lacks, and can choose the wrong order."], "caution": "Some of these results are doubtful; see the notes after them.", "values": {"sites": {"Mn": {"Vzz_1e21_V_per_m2": 0.55, "asymmetry": 0.0, "isotope": "55Mn", "quadrupole_coupling_size_MHz": 4.37, "highest_NQR_line_MHz": 1.31}, "Ir": {"Vzz_1e21_V_per_m2": 3.75, "asymmetry": 0.53, "Vzz_axis": "at right angles to c", "isotope": "191Ir", "quadrupole_coupling_size_MHz": 74.0, "highest_NQR_line_MHz": 38.7}}}, "structure": {"cell": {"a": 6.044, "c": 3.837}, "sites": [["Mn", "2a", 0, 0, 0], ["Ir", "8h", 0.1986, 0.3976, 0]], "relaxed_in": "r²SCAN", "starting_structure": "a calculated one, made by putting other elements into a structure from the Materials Project or the Crystallography Open Database and relaxing it with the learned potential PET-OMat"}, "ground_state": {"method": "r²SCAN", "program": "dft", "energy_above_hull_meV_per_atom": 17, "magnetic_order": "antiferromagnetic"}, "notes_on_the_results": {"notes": ["By Löwdin's projections in the DFT code, Ir's d orbitals hold 7.92 electrons, and dxy + dx²−y² − (dxz + dyz)/2 − dz² is −0.03, with z along the axis of Vzz. These counts move charge from anions to cations, so they compare only between sites with like neighbours, and to about 0.03 electron. A positive imbalance makes Vzz more positive, but uneven p orbitals, which aren't counted, often outweigh it.", "The gradient at Ir is less sure than the known error says.", "At Mn, a coarser mesh of k-points may change the gradient by up to a quarter, or by 0.04 × 10²¹ V/m² where it is small."]}, "run_times": {"this_property": ["r²SCAN single point with electric field gradients (10 atoms, 2,744 k-points, spin-polarised): 59 s on 16 vCPUs (Intel Xeon).", "r²SCAN single point with electric field gradients on a coarser k-mesh as a check (10 atoms, 1,408 k-points, spin-polarised): 47 s on 16 vCPUs (Intel Xeon).", "r²SCAN single point (10 atoms, 576 k-points, spin-polarised): 37 s on 16 vCPUs (Intel Xeon).", "Together these used 38 vCPU-minutes."]}}